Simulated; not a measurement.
{"fragment": "SiH2Cl2", "formula": "SiH2Cl2", "covered_by": "CH2CHCH2*, 7 in the cell, or 6.3 a nm²", "face": "CoSi₂(111)", "about": "Part of a network of reactions for the thermal atomic layer deposition of CoSi2 on itself. The slab was cut from the crystal at rev-vdW-DF2's lattice (a = 5.349 Å), and is 10.7 Å thick, with its lowest 50% of atoms held and Si outermost. In rev-vdW-DF2 it had the lowest surface energy of 18 endings of 9 low-index faces that aren't polar, each in its smallest cell, at chemical potentials midway between those of the film's equilibria with its two neighbouring solids. In rev-vdW-DF2's tests of this slab with Cl, CO and an adatom, a finer k-mesh than the energies' moved an energy of adsorption by up to 0.02 eV (1.6%), a wider cell (where the site was the same) by 0.01 eV (1.2%), and more held layers by 0.09 eV (7.5%), where the percentages are of those energies' mean size.", "method": "Plane-wave PAW DFT in our DFT code. rev-vdW-DF2 made the structures and vibrations, from starts that learned potentials proposed, and r²SCAN+rVV10, optB88-vdW and RPBE are single points on those structures. optB88-vdW is close kin to rev-vdW-DF2, so their agreement shows little. RPBE has no dispersion, so it binds large fragments too weakly, to the slab and to each other. A star marks what is adsorbed. Energies are electronic, with no zero-point energy unless they say so. PET-MAD ran with D3 dispersion. The slab is Co36Si72, with its lowest 54 atoms held, in a cell of 1.12 nm² by 32.5 Å, with a dipole correction. Its k-mesh is 2×2 shifted for structures and 3×3 shifted for energies, which are extrapolated from a Gaussian smearing of 0.2 eV. Each energy had a search for lower electronic states. rev-vdW-DF2's also tested for a magnet, and the other methods have spin only where it found one. In a bond or a structure the slab's atoms are marked (s) and the layer's (l), and z is from the slab's highest atom under the layer alone. Atoms count as bonded within 1.22 times the sum of their covalent radii plus 0.1 Å, and hollows of different stacking aren't told apart. Wavenumbers are with the slab held still, so by the reduced mass the stretch of a bond to one of its atoms is too low, by up to about half where that atom is much the lighter. The layer is held still too, so the stretch of a heavy atom's bond to one of its light atoms can be several times too low. The layer's copies are spectators, and whatever the equation names is added to them. Every structure has that same count, which stay whole on the slab but are arranged anew, and its energy is taken against the layer alone, as its own search arranged it, which needn't be the lowest way. What is added can squeeze the spectators into the rest of a small cell, which can cost more than on a wide face at this coverage. Only a metal atom that is added, bare or in a complex, may bond to spectators, and not if one of its ligands is their like. Any other bond to one counts as another species, and so as another step. Whether such a layer would form, or last at a process's temperature, isn't tested here.", "the_layer_alone_in_rev-vdW-DF2": {"copies_by_their_bonds": {"C to 1 Si": 5, "C to 1 Co; C to 1 Si (×2)": 2}, "it_rebuilds_the_face": "It moves atoms of the slab by up to about 0.9 Å."}, "known_errors": ["Against 9 binding energies of H, O and small molecules on Ru, Rh and Ir, derived from measurements, the mean absolute error was 0.33 eV (29% of the mean size) in rev-vdW-DF2, 0.49 (43%) in r²SCAN+rVV10, 0.33 (29%) in optB88-vdW and 0.29 (25%) in RPBE. In rev-vdW-DF2, all of them were too strong. RPBE's error is mostly that of NH₃ and two alkanes, which it binds too weakly or not at all. In rev-vdW-DF2, 7 differences between them of over 0.2 eV (0.61 on average) were 25% off, and 100% had the right sign. So rev-vdW-DF2 missed our pass mark (0.2 eV and 25%, with differences under 50% off and 85% right in sign). Trends between faces are barely tested. No measured case had a halogen, a precursor or a large ligand, or was on Mo or a compound.", "That check is of clean faces. Among spectators only two values were checked, water's binding among O on Ru and CO's barrier to burning among O on Rh (with 0.44 of a layer, against the measured 0.5), and the mean absolute error was 0.18 eV (20% of the mean size) in rev-vdW-DF2, 0.33 (37%) in r²SCAN+rVV10, 0.18 (21%) in optB88-vdW and 0.27 (30%) in RPBE. These are too few for a pass.", "A lower arrangement may exist. A fragment that is no step's reactant has seldom had such a start.", "Of 161 random states and tops on covered faces, a search twice as long from another seed found one lower by over 0.1 eV for 29 (18%), by 1.12 eV at most, and only a higher one for 25. It found one for 1 of the 2 that had none.", "In 14 random cases with no spin in the narrower cells, VASP's r²SCAN+rVV10 gave the saddles' heights over their two ends within 0.008 eV of this program's on average (1.0% of their mean size), and 0.04 eV at worst."], "search": "The learned potential PET-MAD relaxed 112 starts, and then 64 changes to the lowest. The starts brought the free molecule down onto the layer or into a hole in it, or took its poses from the clean face, so a lower form may lie behind a barrier. Some were set aside, as two spectators came within bonding distance (20 starts); one of the slab's atoms left its site (3 starts); a spectator rose out of contact with the slab (2 starts); a spectator broke up (1 start); it bonded to a spectator (1 start). Another learned potential relaxed the lowest again. DFT relaxed 5 of the proposed structures.", "reaction": "SiH2Cl2(g) → SiH2Cl2*", "its_energy_eV": {"covered": {"rev-vdW-DF2": -0.42, "r²SCAN+rVV10": -0.43, "optB88-vdW": -0.57, "RPBE": 0.17, "range": "0.74 eV, 186% of their mean size (0.15 eV without RPBE)", "signs": "differ, but only by RPBE's"}, "clean": {"rev-vdW-DF2": -0.35, "r²SCAN+rVV10": -0.36, "optB88-vdW": -0.44, "RPBE": 0.18}}, "rise_from_the_clean_face_eV": {"rev-vdW-DF2": -0.07, "r²SCAN+rVV10": -0.07, "optB88-vdW": -0.13, "RPBE": -0.02, "range": "0.11 eV, of values near zero (0.06 eV without RPBE)", "signs": "too near zero to tell"}, "in_rev-vdW-DF2": {"bonded": "it lies clear of the slab", "bonded_on_the_clean_face": "no bond to the slab", "bonds_to_the_slab_Å": "none, and the nearest contact is 4.51 Å", "own_bonds_Å": {"Cl1–Si2": 2.06, "Si2–H3": 1.48, "Si2–H4": 1.48, "Si2–Cl5": 2.07}, "bader_charge_e": -0.01, "bader_charges_e": {"Cl1": -0.74, "Si2": 2.74, "H3": -0.63, "H4": -0.63, "Cl5": -0.75}, "work_function_eV": {"the_layer_alone": 4.17, "with_it": 4.34}, "wavenumbers_cm-1": "20 29 34 38 42 90 179 491 544 578 687 822 893 2214 2252", "to_the_nearest_spectators_Å": ["H4–H(l) 2.11", "Cl5–H(l) 2.98", "Cl1–H(l) 3.03"], "structure_Å": "Cl1 0.00 0.00 5.65; Si2 0.83 -1.87 5.42; H3 2.10 -1.93 6.19; H4 0.97 -2.14 3.98; Cl5 -0.45 -3.29 6.21; H(l) 1.61 -3.03 2.18; H(l) -2.59 -2.35 4.35; H(l) 1.21 1.44 3.28"}, "notes_on_the_results": {"doubts": ["SiH2Cl2*, with the layer, moves an atom of the slab by about 0.93 Å, so it doesn't simply lie on the face as that was cut."]}, "run_times": ["a search for a fragment's layers with the learned potential PET-MAD (196 atoms): 9,457 s on 16 vCPUs (AMD EPYC).", "anneals by molecular dynamics, and relaxations with a learned potential, and not DFT (164 atoms): 122 s on one shared H100.", "relaxations with a learned potential, and not DFT, 2 runs (164 to 169 atoms): 2 to 3 s each on one shared H100.", "rev-vdW-DF2 relaxation of a slab in our DFT code, 9 runs (164 to 169 atoms): 166 to 706 s each on 16 vCPUs (AMD EPYC, Intel Xeon).", "rev-vdW-DF2 single point on a slab in our DFT code, with a search for lower electronic states, 4 runs (164 to 169 atoms): 71 to 1,086 s each on 16 vCPUs (AMD EPYC, Intel Xeon).", "a search for a fragment's poses with the learned potential PET-MAD (113 atoms): 356 s on 16 vCPUs (AMD EPYC).", "a search for a fragment's poses among spectators with the learned potential PET-MAD (169 atoms): 1,660 s on 16 vCPUs (Intel Xeon).", "r²SCAN+rVV10 single point on a slab in our DFT code, with a search for lower electronic states, 2 runs (164 to 169 atoms): 239 to 331 s each on 16 vCPUs (AMD EPYC).", "optB88-vdW single point on a slab in our DFT code, with a search for lower electronic states, 2 runs (164 to 169 atoms): 84 to 139 s each on 16 vCPUs (AMD EPYC).", "RPBE single point on a slab in our DFT code, with a search for lower electronic states, 2 runs (164 to 169 atoms): 227 to 313 s each on 16 vCPUs (Intel Xeon).", "rev-vdW-DF2 force constants of an adsorbate by finite differences in our DFT code (169 atoms): 530 s on 16 vCPUs (AMD EPYC)."]}